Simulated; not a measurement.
{"formula": "Fe3Ni12Pd", "space_group": "P4/mmm", "property": "magnetocrystalline anisotropy and orbital moments", "method": {"name": "r²SCAN with spin–orbit coupling, in the projected form, by second variation, summed by tetrahedra", "program": "dft", "known_error": "On 20 ferromagnetic metals in our tests, given their measured structures and orders, it had the measured easy direction for 16 and the anisotropy constant within a factor of two for 10, but another order can reverse its sign. r²SCAN has no unique form for spins that can tilt. On 60 random magnets with small cells, in the DFT code but with smearing, older PAW data and coarser k-meshes, the spin–orbit part in its multicollinear form, which we trust less, differed from the projected form's by a median of 21%, and had the other sign for 6. In the projected form, second variation came within 10% of self-consistent runs for 56 of the 58 of those that had both."}, "notes": ["The anisotropy is for 0 K, and includes the dipolar energy. We haven't tested the orbital moments against measurements.", "An element's sites are numbered as they come in the structure.", "The remaining notes are on the crystal's structure and ground state.", "r²SCAN puts the magnetic metals Cr, Fe and Co too low in energy beside many of their compounds, so one that has been made can seem unstable, most of all where that element is among its competing phases.", "r²SCAN can give a metal moments that are too large, or that the real one lacks, and can choose the wrong order."], "caution": "Some of these results are doubtful; see the notes after them.", "structure": {"cell": {"a": 3.543, "c": 14.113}, "sites": [["Fe", "1a", 0, 0, 0], ["Fe", "2g", 0, 0, 0.2479], ["Ni", "1c", 0.5, 0.5, 0], ["Ni", "1d", 0.5, 0.5, 0.5], ["Ni", "2h", 0.5, 0.5, 0.2461], ["Ni", "4i", 0, 0.5, 0.1232], ["Ni", "4i", 0, 0.5, 0.3681], ["Pd", "1b", 0, 0, 0.5]], "relaxed_in": "r²SCAN", "starting_structure": "a calculated one from the Alexandria database"}, "values": {"anisotropy_constant_MJ_per_m3": -0.13, "anisotropy_energy_meV_per_magnetic_atom": -0.0099, "easy_plane_at_right_angles_to": "c", "direction_is_clear_of_the_k_point_error": true, "field_that_turns_it_out_of_the_plane_T": 0.28, "spin_magnetisation_T": 1.19, "orbital_moments_μB": {"spins along c": {"Fe1": 0.051, "Fe2": 0.051, "Ni1": 0.044, "Ni2": 0.052, "Ni3": 0.044, "Ni4": 0.045, "Ni5": 0.049, "Pd": 0.031}, "spins along a": {"Fe1": 0.053, "Fe2": 0.053, "Ni1": 0.044, "Ni2": 0.054, "Ni3": 0.045, "Ni4": 0.044, "Ni5": 0.049, "Pd": 0.021}}}, "ground_state": {"method": "r²SCAN", "program": "dft", "energy_above_hull_meV_per_atom": 18, "magnetic_order": "ferromagnetic"}, "notes_on_the_results": {"notes": ["Spin–orbit coupling is added to the collinear state by second variation. In r²SCAN the spin moments within atomic spheres are Fe1 3.19, Fe2 3.15, Ni1 0.79, Ni2 0.82, Ni3 0.81, Ni4 0.81, Ni5 0.80, Pd 0.18 μB. The magnetic atoms are taken to be those of Fe1, Fe2, Ni1, Ni2, Ni3, Ni4 and Ni5.", "The spins lie in the plane at right angles to c. Along c they cost 0.0099 meV per magnetic atom more, so K = −0.134 MJ/m³, to within about 0.036 from the k-points and how they are summed.", "In meV per magnetic atom, the energy along a less that along c is made of −0.0055 from spin–orbit coupling in second variation with smearing, −0.0006 from removing the smearing and −0.0038 from the dipolar fields between the atoms (without a sample's shape). Half the change in each element's spin–orbit energy is Fe −0.0106, Ni −0.0187, Pd +0.0238. That splits what two elements cause together equally between them, and would add up to the first part if second order were exact.", "Orbital moments are means over a site's atoms, projected on orthogonalised (Löwdin) atomic orbitals, in second variation, and positive where parallel to the atom's spin.", "As a magnet it has no easy axis, and so no magnetic hardness.", "The elements' parts nearly cancel, so second variation may be far off a self-consistent result.", "The dipolar part is summed over the spin density of the run without spin–orbit coupling. It leaves out each atom's field on itself, taking an atom to be all the points that lie nearest to it.", "In its projected form, r²SCAN sees the spin density only along the direction that is being tested, so a tilt of the spins away from that direction has no exchange field.", "The finest k-mesh has 2,904 points. The directions' energies are summed on it by tetrahedra, which have no smearing but converge more slowly with the k-mesh. The density, the spin and orbital moments and the elements' shares have a Gaussian smearing of 0.1 eV. The PAW data and the cutoff, of 561 eV, are the defaults of the DFT code."]}, "run_times": {"this_property": ["r²SCAN single point (16 atoms, 363 k-points, spin-polarised): 48 s on 8 vCPUs (Intel Xeon).", "NumPy and SciPy, dipolar sum over the spin density: 10 s on 8 vCPUs (Intel Xeon).", "r²SCAN single point with force-theorem magnetic anisotropy, continued from the converged state (16 atoms, 363 k-points, 2,904-point k-mesh for the non-self-consistent bands, spin-polarised): 11 min on 8 vCPUs (Intel Xeon).", "Together these used 99 vCPU-minutes."]}}